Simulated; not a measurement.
{"formula": "MgFeF4", "space_group": "Cmmm", "property": "altermagnetism and spin splitting", "method": {"name": "r²SCAN+U (U = 2.5 eV on Fe)", "program": "dft", "known_error": "Its classing of a given order agreed with a second analysis for all 137 antiferromagnets in our tests, so it is as sure as the calculated order and structure."}, "notes": ["These values belong to the calculated collinear order, which may well not be the real one, and another order would have others.", "The remaining notes are on the crystal's structure and ground state.", "In our tests on five chlorides and bromides, the gap in r²SCAN with a U was up to 1.5 eV too narrow. We have tested no fluoride, whose gap may be several eV too narrow.", "r²SCAN+U can choose the wrong magnetic order, or give one to a crystal that really has none."], "caution": "The crystal's structure or ground state is in some doubt; see the notes after the results.", "structure": {"cell": {"a": 6.608, "b": 6.663, "c": 3.155}, "sites": [["Mg", "2a", 0, 0, 0], ["Fe", "2c", 0.5, 0, 0.5], ["F", "4h", 0.1928, 0, 0.5], ["F", "4i", 0, 0.2935, 0]], "relaxed_in": "r²SCAN+U (U = 2.5 eV on Fe)", "starting_structure": "a calculated one from the Open Quantum Materials Database"}, "values": {"is_altermagnet": false, "largest_spin_moment_within_a_sphere_μB": 3.48}, "ground_state": {"method": "r²SCAN+U", "program": "dft", "energy_above_hull_meV_per_atom": 13, "magnetic_order": "antiferromagnetic", "kind_of_order_is_decided_in_this_method": false}, "notes_on_the_results": {"notes": ["In the calculated order, spins are parallel out to 3.15 Å, and opposed in half of the Fe–Fe pairs at 4.69 Å and in half at 5.65 Å. The real crystal's pattern can be another.", "It isn't an altermagnet, since a translation takes one spin's atoms to the other's, which makes the two spins' bands the same at every k-point. None of the orders that were searched is one.", "The remaining notes are on the crystal's structure and ground state.", "The magnetic order is undecided, since the lowest states are too close to rank with confidence.", "The gap depends on the order: in r²SCAN+U and on the same k-points, another state, with a net moment of 4.0 μB per formula unit, has a gap that is 0.19 eV narrower."]}}